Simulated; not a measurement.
{"material": "ZrS₂ on WSe₂", "family": "stacked monolayers of transition-metal dichalcogenides", "design": {"first": "WSe2", "second": "ZrS2"}, "what": "The band offsets of one monolayer on another. The barrier for an electron is the second sheet's conduction edge less the first's, and for a hole the first's valence edge less the second's. Where a sheet's two faces are of different elements, the one named last faces the other sheet. A polar sheet's free structure may be given either way up. No sheet's stability was tested. Structures are Cartesian, in Å.", "method": "Each free sheet is relaxed in r²SCAN+rVV10 within its structure type, after a rough relaxation in PBEsol. Its band edges against the vacuum are HSE06's, with r²SCAN's shift by spin–orbit coupling. A slightly strained common cell, relaxed in r²SCAN+rVV10, adds the dipole that joining makes. It stands for a twisted or incommensurate stack, on which the spacing and binding depend. The sheets' mixing of states and screening of each other are left out, as are excitons, and an alloy is one ordered cell. All is in VASP, without spin polarisation.", "check_against_measurements": {"summary": "Five measured barriers for electrons, all between dichalcogenides of Mo, W or Pt, were missed by 0.07 eV on average, and the difference between two that share a sheet by 0.13 eV, against 0.29 for predicting no change. Three are differences of excitons' energies that neglect their binding, so are probably too small (Baranowski 2017, Catanzaro 2023, Zhao 2024), one is converted from a valence offset (Li 2021, with Goryca 2019's gaps), and the only one from tunnelling spectra was missed by 0.26 eV (Zhang 2025). No polar sheet, no sheet of Zr, Hf or Pd, and no gap or binding energy was checked.", "properties": {"barrier for electrons": {"bar": "missed, with only five measured junctions and four independent changes, where it asks for six of each (their error in a change was 0.13 eV, against 0.29 for predicting none)", "least_change_taken_as_resolved": "0.3 eV"}}, "failed": {"barrier for holes": "an error in a change of 1.12 eV, against a bar of 0.35 and 1.07 for predicting no change, mostly through three doubtful measurements among nine"}}, "first": {"name": "WSe2", "formula": "WSe2", "structure_type": "trigonal prisms, like MoS₂", "edges_against_the_facing_vacuum_eV": {"r2SCAN": {"valence": -5.308, "conduction": -3.622}, "HSE06": {"valence": -5.493, "conduction": -3.472}, "HSE06_with_spin_orbit_shift": {"valence": -5.248, "conduction": -3.527}}, "edges_in_this_cell's_zone": ["K", "K"], "gap_eV": 1.72, "least_direct_gap_eV": 1.72, "vacuum_rise_from_far_to_facing_side_eV": -0.0, "before_relaxing": {"symbols": ["Se", "W", "Se"], "cell": [[3.3667, 0.0, 0.0], [-1.68335, 2.915648, 0.0], [0.0, 0.0, 17.362545]], "positions": [[-0.0, 1.943765, 7.0], [0.0, 0.0, 8.681272], [-0.0, 1.943765, 10.362545]]}, "relaxed": {"symbols": ["Se", "W", "Se"], "cell": [[3.304491, 0.0, 0.0], [-1.652245, 2.861773, 0.0], [0.0, 0.0, 17.333978]], "positions": [[-0.0, 1.907849, 7.0], [-0.0, 0.0, 8.666989], [-0.0, 1.907849, 10.333978]]}}, "second": {"name": "ZrS2", "formula": "ZrS2", "structure_type": "octahedra, like CdI₂", "edges_against_the_facing_vacuum_eV": {"r2SCAN": {"valence": -6.782, "conduction": -5.244}, "HSE06": {"valence": -7.099, "conduction": -5.074}, "HSE06_with_spin_orbit_shift": {"valence": -7.056, "conduction": -5.076}}, "edges_in_this_cell's_zone": ["Γ", "M"], "gap_eV": 1.981, "least_direct_gap_eV": 2.562, "vacuum_rise_from_far_to_facing_side_eV": -0.0, "before_relaxing": {"symbols": ["S", "Zr", "S"], "cell": [[3.6751, 0.0, 0.0], [-1.83755, 3.18273, 0.0], [0.0, 0.0, 16.900193]], "positions": [[-0.0, 2.12182, 7.0], [0.0, 0.0, 8.450097], [1.83755, 1.06091, 9.900193]]}, "relaxed": {"symbols": ["S", "Zr", "S"], "cell": [[3.678316, 0.0, 0.0], [-1.839158, 3.185515, 0.0], [0.0, 0.0, 16.88292]], "positions": [[-0.0, 2.123677, 7.0], [-0.0, 0.0, 8.44146], [1.839158, 1.061838, 9.88292]]}}, "alignment": "type II, with electrons in ZrS₂ and holes in WSe₂, 0.30 eV apart", "barriers_from_first_into_second_eV": {"electron": -1.423, "hole": 1.683}, "stack": {"principal_strains": [[-0.0091, -0.0091], [0.0094, 0.0094]], "spacing_A": 3.374, "rigid_binding_meV_per_A2": 15.66, "rise_of_second_sheet_by_the_dipole_eV": 0.125, "before_relaxing": {"symbols": ["Se", "W", "Se", "Se", "W", "Se", "Se", "W", "Se", "Se", "W", "Se", "Se", "W", "Se", "Se", "W", "Se", "Se", "W", "Se", "Se", "W", "Se", "Se", "W", "Se", "S", "Zr", "S", "S", "Zr", "S", "S", "Zr", "S", "S", "Zr", "S", "S", "Zr", "S", "S", "Zr", "S", "S", "Zr", "S"], "cell": [[9.823111, 0.0, 0.0], [-4.911555, 8.507063, 0.0], [0.0, 0.0, 23.555898]], "positions": [[-0.0, 1.890459, 7.0], [0.0, 0.0, 8.666989], [-0.0, 1.890459, 10.333978], [-1.637185, 4.726147, 7.0], [-1.637185, 2.835688, 8.666989], [-1.637185, 4.726147, 10.333978], [-3.27437, 7.561834, 7.0], [-3.27437, 5.671375, 8.666989], [-3.27437, 7.561834, 10.333978], [3.27437, 1.890459, 7.0], [3.27437, 0.0, 8.666989], [3.27437, 1.890459, 10.333978], [1.637185, 4.726147, 7.0], [1.637185, 2.835688, 8.666989], [1.637185, 4.726147, 10.333978], [0.0, 7.561834, 7.0], [0.0, 5.671375, 8.666989], [0.0, 7.561834, 10.333978], [6.54874, 1.890459, 7.0], [6.54874, 0.0, 8.666989], [6.54874, 1.890459, 10.333978], [4.911555, 4.726147, 7.0], [4.911556, 2.835688, 8.666989], [4.911555, 4.726147, 10.333978], [3.27437, 7.561834, 7.0], [3.274371, 5.671375, 8.666989], [3.27437, 7.561834, 10.333978], [4.519904, 0.980196, 16.555898], [6.624857, 1.385295, 15.114438], [5.221556, 3.005688, 13.672978], [3.818254, 4.626081, 16.555898], [5.923206, 5.031179, 15.114438], [4.519905, 6.651572, 13.672978], [1.011651, 2.195491, 16.555898], [3.116603, 2.600589, 15.114438], [1.713302, 4.220983, 13.672978], [3.116603, 8.271965, 16.555898], [0.31, 0.17, 15.114438], [8.72981, 1.790393, 13.672978], [0.31, 5.841375, 16.555898], [2.414953, 6.246474, 15.114438], [1.011652, 7.866867, 13.672978], [7.326507, 3.410786, 16.555898], [-0.39165, 3.815884, 15.114438], [-1.794951, 5.436277, 13.672978], [-3.198254, 7.05667, 16.555898], [-1.093301, 7.461768, 15.114438], [2.414953, 0.575098, 13.672978]]}, "relaxed": {"symbols": ["Se", "W", "Se", "Se", "W", "Se", "Se", "W", "Se", "Se", "W", "Se", "Se", "W", "Se", "Se", "W", "Se", "Se", "W", "Se", "Se", "W", "Se", "Se", "W", "Se", "S", "Zr", "S", "S", "Zr", "S", "S", "Zr", "S", "S", "Zr", "S", "S", "Zr", "S", "S", "Zr", "S", "S", "Zr", "S"], "cell": [[9.823111, 0.0, 0.0], [-4.911555, 8.507063, 0.0], [0.0, 0.0, 23.585696]], "positions": [[0.000517, 1.889776, 7.001297], [0.000251, -0.000567, 8.681515], [0.005378, 1.891554, 10.35684], [-1.637888, 4.725455, 7.000401], [-1.636833, 2.833076, 8.678603], [-1.635938, 4.720879, 10.351364], [-3.274678, 7.561681, 7.002373], [6.548086, 5.670715, 8.680132], [-3.274448, 7.559618, 10.363078], [3.27501, 1.890464, 7.001674], [3.272875, 0.000838, 8.680532], [3.275955, 1.893172, 10.36175], [1.63772, 4.726512, 7.0], [1.639, 2.836033, 8.678023], [1.63647, 4.729857, 10.348477], [-0.000618, 7.562546, 7.000927], [-0.0012, 5.671736, 8.676017], [-0.005182, 7.56047, 10.356018], [6.548449, 1.890148, 7.001728], [6.547566, 0.000223, 8.680236], [6.549505, 1.888884, 10.362619], [4.911615, 4.72603, 7.001937], [4.912419, 2.835809, 8.680993], [4.911333, 4.726254, 10.362314], [3.274406, 7.562407, 7.002122], [3.2755, 5.673057, 8.679434], [3.27155, 7.564081, 10.361982], [4.519006, 0.981138, 16.585019], [6.624688, 1.38484, 15.15865], [5.219927, 3.005734, 13.727158], [3.819958, 4.625526, 16.585175], [5.924303, 5.031803, 15.157761], [4.521152, 6.651593, 13.727111], [1.010413, 2.194562, 16.584741], [3.117856, 2.600933, 15.158264], [1.71333, 4.217009, 13.739421], [3.117347, 8.271554, 16.58551], [0.31044, 0.169588, 15.157891], [8.726518, 1.790668, 13.733423], [0.309993, 5.841764, 16.584685], [2.414223, 6.248414, 15.159416], [1.017024, 7.86731, 13.733323], [7.326297, 3.409355, 16.584672], [-0.391287, 3.814613, 15.160033], [-1.796597, 5.441785, 13.737728], [-3.198781, 7.057545, 16.585696], [-1.094711, 7.462745, 15.158974], [2.414746, 0.573273, 13.728931]]}}, "run_times": ["r²SCAN+rVV10 relaxation of a free sheet in VASP, on 10×10 k-points (3 atoms): 314 s on 16 vCPUs (Intel Xeon).", "r²SCAN and HSE06 bands of a free sheet in VASP, on 18×18 k-points (3 atoms): 209 s on 16 vCPUs (Intel Xeon).", "r²SCAN bands of a free sheet with spin–orbit coupling in VASP, on 36×36 k-points (3 atoms): 575 s on 16 vCPUs (AMD EPYC).", "r²SCAN+rVV10 relaxation of a free sheet in VASP, on 9×9 k-points (3 atoms): 298 s on 16 vCPUs (Intel Xeon).", "r²SCAN and HSE06 bands of a free sheet in VASP, on 12×12 k-points (3 atoms): 104 s on 16 vCPUs (Intel Xeon).", "r²SCAN bands of a free sheet with spin–orbit coupling in VASP, on 24×24 k-points (3 atoms): 201 s on 16 vCPUs (AMD EPYC).", "r²SCAN+rVV10 search for the stack's spacing in VASP, on 3×3 k-points (48 atoms): 954 s on 16 vCPUs (AMD EPYC).", "r²SCAN+rVV10 relaxation of the stack in VASP, on 3×3 k-points (48 atoms): 1,963 s on 16 vCPUs (AMD EPYC).", "r²SCAN+rVV10 energy and dipole of the stack in VASP, on 3×3 k-points (48 atoms): 1,427 s on 16 vCPUs (Intel Xeon).", "r²SCAN+rVV10 energy and dipole of the stack's lower sheet in VASP, on 3×3 k-points (27 atoms): 559 s on 16 vCPUs (Intel Xeon).", "r²SCAN+rVV10 energy and dipole of the stack's upper sheet in VASP, on 3×3 k-points (21 atoms): 494 s on 16 vCPUs (AMD EPYC)."]}